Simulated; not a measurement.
{"formula": "Ni3Cu3Ga2", "space_group": "Pmmm", "property": "relaxed structure and formation energy", "method": {"name": "r²SCAN", "program": "dft", "known_error": "On alloys and other crystals with few anions or none in our tests, it missed measured formation enthalpies by 0.05 eV per atom and volumes by 1.5% on average. Its competing phases and elements may have used any of our builds. Put on one zero, their energies agreed within 0.13 meV per atom in nine of ten, but about one magnetic run in fifty ended in another state."}, "notes": ["A learned potential took the relaxation's first steps, and DFT finished it. No distortion of lower symmetry was looked for, except any that an order of spins or orbitals brings, so the crystal may be unstable against one.", "The hull is built from a list of measured and predicted phases of these elements, in the same method. Most of those were relaxed by a learned potential and then loosely by DFT, which in a few left the potential's cell as it was.", "In our tests the cohesive energies of 22 transition metals missed by 0.4 eV per atom on average, and a compound carries its elements' errors in proportion.", "The states at the Fermi level are averaged over about 0.1 eV.", "A label such as Ni1 counts that element's sites, in the structure's order.", "The formation energy is relative to ferromagnetic fcc Ni, fcc Cu and α-Ga.", "Our list of phases has no other structure of this formula, so none was compared."], "structure": {"cell": {"a": 3.61, "b": 3.677, "c": 6.932}, "sites": [["Ni", "1a", 0, 0, 0], ["Ni", "1c", 0, 0, 0.5], ["Ni", "1f", 0.5, 0.5, 0], ["Cu", "1h", 0.5, 0.5, 0.5], ["Cu", "2r", 0, 0.5, 0.2481], ["Ga", "2s", 0.5, 0, 0.2432]], "relaxed_in": "r²SCAN", "before_relaxation": {"source": "a calculated one from the Alexandria database", "space_group": "Pmmm", "cell": {"a": 3.675, "b": 3.714, "c": 7.02}, "sites": [["Ni", "1a", 0, 0, 0], ["Ni", "1c", 0, 0, 0.5], ["Ni", "1f", 0.5, 0.5, 0], ["Cu", "1h", 0.5, 0.5, 0.5], ["Cu", "2r", 0, 0.5, 0.2476], ["Ga", "2s", 0.5, 0, 0.2432]]}}, "values": {"formation_energy_eV_per_atom": -0.221, "energy_above_hull_meV_per_atom": 12, "cohesive_energy_eV_per_atom": 4.14, "band_gap_eV": 0.0, "states_at_fermi_level_per_eV_per_atom": 0.29, "unenhanced_sommerfeld_coefficient_mJ_per_K2_per_mol_of_atoms": 0.67, "density_g_per_cm3": 9.13, "volume_Å3_per_atom": 11.5, "magnetic_order": "none", "dimensions_of_bonding": 3, "is_polar": false, "nearest_neighbours_Å": {"Ni–Ga": 2.47, "Ni–Cu": 2.49, "Cu–Cu": 2.51}, "neighbours": {"Ni1": "4 Ga at 2.47 Å, 4 Cu at 2.52 Å and 4 Ni at 2.58 Å [cuboctahedron]", "Ni2": "4 Ga at 2.54 Å and 8 Cu (4 at 2.54 and 4 at 2.58 Å) [cuboctahedron]", "Ni3": "4 Cu at 2.49 Å, 4 Ga at 2.49 Å and 4 Ni at 2.58 Å [cuboctahedron]", "Cu1": "4 Cu at 2.51 Å, 4 Ga at 2.56 Å and 4 Ni at 2.58 Å [cuboctahedron]", "Cu2": "6 Ni (2 at 2.49, 2 at 2.52 and 2 at 2.54 Å), 2 Cu at 2.51 Å and 4 Ga at 2.58 Å [cuboctahedron]", "Ga": "6 Ni (2 at 2.47, 2 at 2.49 and 2 at 2.54 Å) and 6 Cu (2 at 2.56 and 4 at 2.58 Å) [cuboctahedron]"}, "shortest_distances_of_other_pairs_Å": {"Ga–Ga": 3.37}, "lowest_mixture_of_other_formulas": [{"formula": "Ni13Ga9", "space_group": "C2/m", "share_of_atoms": 0.55, "formation_energy_eV_per_atom": -0.376, "structure_is_from": "the Materials Project"}, {"formula": "Cu", "share_of_atoms": 0.35}, {"formula": "Ni2CuGa", "space_group": "I4/mmm", "share_of_atoms": 0.1, "formation_energy_eV_per_atom": -0.26, "structure_is_from": "our own calculations"}], "energy_above_that_mixture_meV_per_atom": 12}, "notes_on_the_results": {"notes": ["The relaxed crystal is itself among the listed phases, one from Alexandria.", "No lower state came from starting with parallel spins."]}, "run_times": {"relaxation_and_ground_state": ["The learned potential PET-OMat, first guess at the structure, which DFT may not use (8 atoms): 7 s on 4 vCPUs (AMD EPYC).", "r²SCAN single point, 5 runs (8 atoms): from 18 s (100 k-points, spin-polarised) to 23 s (968 k-points) on 4 vCPUs (Intel Xeon), summing to 97 s.", "r²SCAN relaxation, 2 runs (8 atoms): 7 s (392 k-points, 6 steps) and 18 s (968 k-points, 5 steps) on 16 vCPUs.", "r²SCAN single point with band energies (8 atoms, 486 k-points, bands at 390 k-points): 15 s on 16 vCPUs (Intel Xeon).", "Together these used 18 vCPU-minutes."]}}